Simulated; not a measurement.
{"formula": "BaSrYWO6", "space_group": "P-1", "property": "altermagnetism and spin splitting", "method": {"name": "r²SCAN+U (U = 3 eV on W)", "program": "dft", "known_error": "Its classing of a given order agreed with a second analysis for all 137 antiferromagnets in our tests, so it is as sure as the calculated order and structure."}, "notes": ["The values leave out spin–orbit coupling.", "The remaining notes are on the crystal's structure and ground state.", "The gap in r²SCAN+U may be too narrow, but a U on Mo or W can also open a gap in a crystal that is really a metal.", "The magnetic orders were compared without spin–orbit coupling, which is strong on W, and can change which is lowest.", "r²SCAN+U can choose the wrong magnetic order, or give one to a crystal that really has none.", "A U can give moments to a compound with one d electron that really has none, as it does the metal SrVO₃, and VO₂, whose ions really pair."], "caution": "The crystal's structure or ground state is in some doubt; see the notes after the results.", "values": {"is_altermagnet": false, "largest_spin_moment_within_a_sphere_μB": 0.43}, "structure": {"cell": {"a": 5.879, "b": 5.874, "c": 8.397, "alpha": 90.49, "beta": 90.01, "gamma": 90.19}, "sites": [["Ba", "2i", 0.0113, 0.4962, 0.2524], ["Sr", "2i", 0.4807, 1.005, 0.7522], ["Y", "1a", 0, 0, 0], ["Y", "1h", 0.5, 0.5, 0.5], ["W", "1b", 0, 0, 0.5], ["W", "1e", 0.5, 0.5, 0], ["O", "2i", 0.0382, 0.0356, 0.7375], ["O", "2i", 0.2131, 0.7366, 0.512], ["O", "2i", 0.2421, 0.7002, 0.9894], ["O", "2i", 0.2591, 0.1975, 0.4641], ["O", "2i", 0.2985, 0.2266, 0.0363], ["O", "2i", 0.5201, 0.5554, 0.2374]], "relaxed_in": "r²SCAN+U (U = 3 eV on W)", "starting_structure": "a calculated one from the Materials Project"}, "ground_state": {"method": "r²SCAN+U", "program": "dft", "energy_above_hull_meV_per_atom": 28, "magnetic_order": "antiferromagnetic"}, "notes_on_the_results": {"notes": ["In the calculated order, spins are opposed in half of the W1–W1 pairs at 5.88 Å and in half of the W2–W2 pairs at 5.88 Å. An element's sites are numbered as they come in the structure. The real crystal's pattern can be another.", "It isn't an altermagnet, since a translation takes one spin's atoms to the other's, which makes the two spins' bands the same at every k-point. None of the orders that were searched is one.", "The remaining notes are on the crystal's structure and ground state.", "The lowest calculated mixture of competing phases rests on the fitted energy of W, with which that metal's compounds are usually off by 0.1 eV for each of its atoms, and seldom by over 0.3. Alloys and other metal-rich compounds of W are left out in r²SCAN+U, and one of them might lower the mixture."]}}